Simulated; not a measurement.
{"formula": "SrMnO3", "space_group": "C222_1", "property": "Bader charges", "method": {"name": "r²SCAN+U (U = 1.7 eV on Mn), with Bader's analysis of the density", "program": "our DFT code", "known_error": "In our tests on over 100 crystals, our DFT code's and VASP's mean charges of an element differed by 0.01 e in the median, and by about 0.3 e at most, in perchlorates, where our DFT code's match a calculation with all the electrons."}, "notes": ["Sites are numbered by element in the order of the structure's list, and are given only where an element's atoms differ by 0.05 e or more.", "A Bader charge is not an oxidation state: in a salt it's usually smaller, and in an alloy it also counts how the atoms share the space.", "Our own script averages the atoms' charges, and gives any maximum of the density on a bond between two like atoms of a non-metal or metalloid to those atoms.", "The remaining notes are on the crystal's structure and ground state.", "In our tests on oxides, the gap in r²SCAN with a U missed measured ones by 0.5 eV on average, and was about as often too wide as too narrow.", "r²SCAN+U can choose the wrong magnetic order, or give one to a crystal that really has none."], "values": {"mean_charges_e": {"Sr": 1.65, "Mn": 1.97, "O": -1.21}, "charges_of_unlike_sites_e": {"O1": -1.26, "O2": -1.16, "O3": -1.26, "O4": -1.15}, "mean_basin_volumes_Å3": {"Sr": 15.7, "Mn": 6.5, "O": 12.1}}, "structure": {"cell": {"a": 5.452, "b": 9.434, "c": 9.085}, "sites": [["Sr", "4a", 0.0166, 0, 0], ["Sr", "4b", 0, 0.3359, 0.25], ["Mn", "8c", 0.0156, 0.3329, 0.887], ["O", "4a", 0.5343, 0, 0], ["O", "4b", 0, 0.8193, 0.25], ["O", "8c", 0.2153, 0.2498, 0.4868], ["O", "8c", 0.227, 0.4086, 0.7383]], "relaxed_in": "r²SCAN+U (U = 1.7 eV on Mn)", "starting_structure": "a calculated one from the Materials Project"}, "ground_state": {"method": "r²SCAN+U", "program": "our DFT code", "energy_above_hull_meV_per_atom": 0, "magnetic_order": "antiferromagnetic"}, "run_times": {"this_property": ["Our DFT code, r²SCAN+U single point with Bader charges (20 atoms, 180 k-points, spin-polarised): 62 s on 16 vCPUs (AMD EPYC)."]}}